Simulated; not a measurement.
{"formula": "Mg8RhAg2", "space_group": "Immm", "property": "electric field gradients and quadrupole couplings", "method": {"name": "r²SCAN", "program": "dft", "known_error": "In our tests on 74 crystals, 83 quadrupole couplings of various elements lay typically 10% from the measured ones, and within 25% four times in five, though small ones can be far off."}, "notes": ["The gradients are for atoms at rest. Vzz is the tensor's principal value of largest size. A coupling is the size of eQVzz/h, for the isotope's tabulated quadrupole moment Q (Stone, IAEA, INDC(NDS)-0833, 2021). A site's number counts its element's sites in the structure's order."], "caution": "Some of these results are doubtful; see the notes after them.", "values": {"sites": {"Mg1": {"Vzz_1e21_V_per_m2": 0.36, "asymmetry": 0.4, "Vzz_axis": "along a", "isotope": "25Mg", "quadrupole_coupling_size_MHz": 1.73, "highest_NQR_line_MHz": 0.504}, "Mg2": {"Vzz_1e21_V_per_m2": 1.42, "asymmetry": 0.64, "Vzz_axis": "along b", "isotope": "25Mg", "quadrupole_coupling_size_MHz": 6.83, "highest_NQR_line_MHz": 1.92}, "Mg3": {"Vzz_1e21_V_per_m2": -1.16, "asymmetry": 0.83, "Vzz_axis": "towards a neighbouring Rh", "isotope": "25Mg", "quadrupole_coupling_size_MHz": 5.59, "highest_NQR_line_MHz": 1.52}, "Rh": {"Vzz_1e21_V_per_m2": 2.44, "asymmetry": 0.6}, "Ag": {"Vzz_1e21_V_per_m2": -1.37, "asymmetry": 0.64}}}, "structure": {"cell": {"a": 4.542, "b": 7.569, "c": 12.281}, "sites": [["Mg", "4g", 0, 0.3053, 0], ["Mg", "4i", 0, 0, 0.1366], ["Mg", "8l", 0, 0.2235, 0.3495], ["Rh", "2b", 0, 0.5, 0.5], ["Ag", "4j", 0.5, 0, 0.3014]], "relaxed_in": "r²SCAN", "starting_structure": "a calculated one from the Alexandria database"}, "ground_state": {"method": "r²SCAN", "program": "dft", "energy_above_hull_meV_per_atom": 36, "magnetic_order": "none"}, "notes_on_the_results": {"notes": ["At Mg1, a coarser mesh of k-points changes the gradient by 5%.", "At Rh and Ag, a coarser mesh of k-points may change the gradient by up to a quarter, or by 0.04 × 10²¹ V/m² where it is small.", "Where the asymmetry is near 1, Vzz's sign and axis say little."]}, "run_times": {"this_property": ["r²SCAN single point with electric field gradients, 2 runs (11 atoms): 11 s (540 k-points) and 14 s (1,080 k-points) on 16 vCPUs (AMD EPYC)."]}}